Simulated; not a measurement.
{"formula": "CaPb5Te6", "space_group": "C2/m", "property": "relaxed structure and formation energy", "method": {"name": "r²SCAN+rVV10", "program": "dft"}, "notes": ["A learned potential took the relaxation's first steps, and DFT finished it. No distortion of lower symmetry was looked for, except any that an order of spins or orbitals brings, so the crystal may be unstable against one.", "The values with spin–orbit coupling rest on a further run, with no atom moved. All the others leave it out. In our tests on four compounds of Pb, formation energies lay 0.12 eV per atom below measured enthalpies on average without the coupling, and 0.03 below with it.", "The hull is built from a list of measured and predicted phases of these elements, in the same method. Most of those were relaxed by a learned potential and then loosely by DFT, which in a few left the potential's cell as it was.", "Without spin–orbit coupling, which lowers free atoms of Tl, Pb, Bi and Po, the cohesive energy is too high.", "A label such as Pb1 counts that element's sites, in the structure's order.", "The formation energy is relative to fcc Ca, fcc Pb and trigonal Te.", "Our list of phases has no other structure of this formula, so none was compared.", "Without spin–orbit coupling, the gap in r²SCAN+rVV10 of a compound of Pb, Bi or Po can be far wider than the real one, as it is in PbTe and Bi₂Te₃.", "With spin–orbit coupling a gap in r²SCAN+rVV10 is usually too narrow, so it needn't be nearer the real one than the gap without."], "structure": {"cell": {"a": 7.927, "b": 13.734, "c": 7.929, "beta": 109.45}, "sites": [["Ca", "2a", 0, 0, 0], ["Pb", "2d", 0, 0.5, 0.5], ["Pb", "4g", 0, 0.333, 0], ["Pb", "4h", 0, 0.1669, 0.5], ["Te", "4i", 0.2463, 0, 0.7519], ["Te", "8j", 0.2467, 0.1645, 0.2466]], "relaxed_in": "r²SCAN+rVV10", "before_relaxation": {"source": "a calculated one from the Alexandria database", "space_group": "C2/m", "cell": {"a": 8.007, "b": 13.865, "c": 7.998, "beta": 109.49}, "sites": [["Ca", "2a", 0, 0, 0], ["Pb", "2d", 0, 0.5, 0.5], ["Pb", "4g", 0, 0.3334, 0], ["Pb", "4h", 0, 0.1673, 0.5], ["Te", "4i", 0.2456, 0, 0.7521], ["Te", "8j", 0.2463, 0.1643, 0.2464]]}}, "values": {"formation_energy_eV_per_atom": -0.719, "energy_above_hull_meV_per_atom": 9, "cohesive_energy_eV_per_atom": 3.45, "band_gap_eV": 1.34, "gap_is_direct": true, "least_direct_gap_eV": 1.34, "density_g_per_cm3": 7.51, "volume_Å3_per_atom": 33.92, "magnetic_order": "none", "formation_energy_with_spin_orbit_eV_per_atom": -0.641, "band_gap_with_spin_orbit_eV": 0.48, "least_direct_gap_with_spin_orbit_eV": 0.48, "dimensions_of_bonding": 3, "is_polar": false, "nearest_neighbours_Å": {"Ca–Te": 3.19, "Pb–Te": 3.23}, "neighbours": {"Ca": "6 Te (4 at 3.19 and 2 at 3.20 Å) [CaTe₆ octahedron]", "Pb1": "6 Te (4 at 3.24 and 2 at 3.27 Å) [PbTe₆ octahedron]", "Pb2": "6 Te (2 at 3.23, 2 at 3.24 and 2 at 3.25 Å) [PbTe₆ octahedron]", "Pb3": "6 Te (2 at 3.23, 2 at 3.24 and 2 at 3.28 Å) [PbTe₆ octahedron]", "Te1": "1 Ca at 3.20 Å and 5 Pb (2 at 3.23, 2 at 3.25 and 1 at 3.27 Å)", "Te2": "1 Ca at 3.19 Å and 5 Pb (1 at 3.23, 3 at 3.24 and 1 at 3.28 Å)"}, "lowest_mixture_of_other_formulas": [{"formula": "PbTe", "space_group": "Fm-3m", "share_of_atoms": 0.833, "formation_energy_eV_per_atom": -0.489, "structure_is_from": "the Materials Project"}, {"formula": "CaTe", "space_group": "Fm-3m", "share_of_atoms": 0.167, "formation_energy_eV_per_atom": -1.927, "structure_is_from": "the Materials Project"}], "energy_above_that_mixture_meV_per_atom": 9}, "notes_on_the_results": {"notes": ["Through its 6 Te, Ca shares edges with 12 Pb, and corners with 6 Pb. Through their 6 Te, Pb1 and Pb3 each share edges with 2 Ca and 10 Pb, and corners with 2 Ca and 4 Pb (Pb–Te–Pb 178 to 179°). Through its 6 Te, Pb2 shares edges with 3 Ca and 9 Pb, and corners with 6 Pb (Pb–Te–Pb 178 to 179°).", "The relaxed crystal is itself among the listed phases, one from Alexandria.", "No moments survive from a start with parallel spins.", "The band gap is direct, at the zone-boundary point k = (0, 1, 0). Here k is in the reciprocal axes of the conventional cell."], "on_the_method": {"known_error": "On compounds with a large volume per atom in our tests, it missed measured formation enthalpies by 0.06 eV per atom and volumes by 1.7% on average. Its competing phases and elements may have used any of our builds. Put on one zero, their energies agreed within 0.13 meV per atom in nine of ten, but about one magnetic run in fifty ended in another state."}}, "run_times": {"relaxation_and_ground_state": ["The learned potential PET-MAD, first guess at the structure, which DFT may not use (12 atoms): 11 s on 4 vCPUs (AMD EPYC).", "r²SCAN+rVV10 single point, 2 runs (12 atoms, 3×3×3 k-mesh): 17 s and 35 s (spin-polarised) on 4 vCPUs (Intel Xeon).", "r²SCAN+rVV10 single point (12 atoms, 96 k-points): 11 s on 16 vCPUs (Intel Xeon).", "r²SCAN+rVV10 relaxation (12 atoms, 3×3×3 k-mesh, 4 steps): 10 s on 16 vCPUs (Intel Xeon).", "r²SCAN+rVV10 single point with band energies, 2 runs (12 atoms, 3×3×3 k-mesh): 14 s (bands at 52 k-points) and 20 s (bands at 80 k-points) on 16 vCPUs (Intel Xeon).", "r²SCAN+rVV10 single point with band energies, 3 runs (12 atoms, 3×3×3 k-mesh): from 27 s (bands at 15 k-points) to 31 s (bands at 11 k-points) on 4 vCPUs (Intel Xeon), summing to 86 s.", "r²SCAN+rVV10+SOC single point with band energies, 2 runs (12 atoms, 3×3×3 k-mesh): 16 s (with a search for the band edges over many further k-points) and 21 s (bands at 11 k-points) on 16 vCPUs (Intel Xeon).", "Together these used 34 vCPU-minutes."]}}